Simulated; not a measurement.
{"formula": "KCoCrSe3", "space_group": "P2_1/m", "property": "relaxed structure and formation energy", "method": {"name": "r²SCAN", "program": "dft", "known_error": "On compounds other than oxides and halides in our tests, it missed measured formation enthalpies by 0.06 eV per atom and volumes by 1.6% on average. Its competing phases and elements may have used any of our builds. Put on one zero, their energies agreed within 0.13 meV per atom in nine of ten, but about one magnetic run in fifty ended in another state."}, "notes": ["A learned potential took the relaxation's first steps, and DFT finished it. No distortion of lower symmetry was looked for, except any that an order of spins or orbitals brings, so the crystal may be unstable against one.", "The hull is built from a list of measured and predicted phases of these elements, in the same method. Most of those were relaxed by a learned potential and then loosely by DFT, which in a few left the potential's cell as it was.", "In our tests the cohesive energies of 22 transition metals missed by 0.4 eV per atom on average, and a compound carries its elements' errors in proportion.", "A label such as Se1 counts that element's sites, in the structure's order.", "Our list of phases has no other structure of this formula, so none was compared.", "Its gap is called direct or indirect in the zone of the magnetic cell, which is twice as large as the crystal's primitive cell and folds its bands.", "r²SCAN's large moments can open a gap in a chalcogenide or pnictide of Fe, Co or Ni that is really a metal, as FeSe is, though a real gap may also be over twice as wide.", "r²SCAN can choose the wrong magnetic order, or give one to a crystal that really has none."], "values": {"formation_energy_eV_per_atom": -0.855, "energy_above_hull_meV_per_atom": 4, "cohesive_energy_eV_per_atom": 3.63, "band_gap_eV": 0.54, "gap_is_direct": false, "least_direct_gap_eV": 0.74, "density_g_per_cm3": 4.43, "volume_Å3_per_atom": 24.15, "magnetic_order": "antiferromagnetic", "kind_of_order_is_decided_in_this_method": true, "net_moment_μB_per_formula_unit": 0.0, "dimensions_of_bonding": 3, "is_polar": false, "nearest_neighbours_Å": {"Co–Se": 2.35, "Cr–Se": 2.51, "K–Se": 3.29}, "neighbours": {"K": "7 Se at 3.29 to 3.49 Å", "Co": "4 Se (1 at 2.35, 2 at 2.42 and 1 at 2.44 Å) and 2 Co at 2.72 Å [CoSe₄ tetrahedron, angles 105 to 113°]", "Cr": "6 Se at 2.51 to 2.71 Å [CrSe₆ octahedron, angles 84 to 97°]", "Se1": "1 Co at 2.35 Å, 2 Cr at 2.59 Å and 3 K (1 at 3.36 and 2 at 3.37 Å)", "Se2": "3 Cr (1 at 2.51 and 2 at 2.56 Å) and 2 K at 3.29 Å", "Se3": "3 Co (2 at 2.42 and 1 at 2.44 Å), 1 Cr at 2.71 Å and 2 K at 3.49 Å"}, "shortest_distances_of_other_pairs_Å": {"Co–Cr": 3.22, "Cr–Cr": 3.69, "K–K": 3.83, "K–Co": 3.86}, "lowest_mixture_of_other_formulas": [{"formula": "K2Co3Se4", "space_group": "Ibam", "share_of_atoms": 0.5, "formation_energy_eV_per_atom": -0.721, "structure_is_from": "our own calculations"}, {"formula": "KCr3Se5", "space_group": "C2/m", "share_of_atoms": 0.5, "formation_energy_eV_per_atom": -0.996, "structure_is_by_analogy": true}], "energy_above_that_mixture_meV_per_atom": 4}, "structure": {"cell": {"a": 8.58, "b": 3.831, "c": 9.462, "beta": 111.3}, "sites": [["K", "2e", 0.2173, 0.25, 0.2418], ["Co", "2e", 0.0781, 0.25, 0.6038], ["Cr", "2e", 0.6694, 0.25, 0.1414], ["Se", "2e", 0.1299, 0.25, 0.8655], ["Se", "2e", 0.5285, 0.25, 0.858], ["Se", "2e", 0.7803, 0.25, 0.449]], "relaxed_in": "r²SCAN", "before_relaxation": {"source": "a calculated one from the Alexandria database", "space_group": "P2_1/m", "cell": {"a": 8.592, "b": 3.71, "c": 9.528, "beta": 114.9}, "sites": [["K", "2e", 0.2319, 0.25, 0.2525], ["Co", "2e", 0.0793, 0.25, 0.5985], ["Cr", "2e", 0.6852, 0.25, 0.1604], ["Se", "2e", 0.1225, 0.25, 0.8579], ["Se", "2e", 0.5277, 0.25, 0.8646], ["Se", "2e", 0.775, 0.25, 0.4487]]}}, "notes_on_the_results": {"notes": ["Through its 4 Se, Co shares edges with 2 Co and 2 Cr, and corners with 2 Co (Co–Se–Co 105°) and 1 Cr. Through its 6 Se, Cr shares edges with 2 Co and 4 Cr, and a corner with 1 Co. That count leaves out K.", "The formation energy is relative to bcc K, ferromagnetic fcc Co (lower in r²SCAN than its usual form), antiferromagnetic bcc Cr and trigonal Se."]}, "run_times": {"relaxation_and_ground_state": ["The learned potential PET-OMat, first guess at the structure, which DFT may not use (12 atoms): 7 s on 4 vCPUs (AMD EPYC).", "r²SCAN single point, 2 runs (12 atoms): 34 s (120 k-points, light settings) and 44 s (36 k-points, spin-polarised) on 4 vCPUs (Intel Xeon).", "r²SCAN single point, 44 runs (spin-polarised): from 8 s to 52 s (both of those: 12 atoms, 120 k-points, light settings) on 16 vCPUs, summing to 18 min.", "r²SCAN relaxation, 5 runs (spin-polarised): from 37 s (12 atoms, 120 k-points, 3 steps) to 86 s (24 atoms, 36 k-points, 6 steps) on 16 vCPUs (Intel Xeon), summing to 4.4 min.", "r²SCAN single point with band energies, 2 runs (24 atoms, 168 k-points, spin-polarised): 63 s (bands at 33 k-points) and 2.3 min (bands at 101 k-points) on 16 vCPUs.", "Together these used 6.9 vCPU-hours."]}}